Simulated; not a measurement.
{"formula": "SnSeS", "space_group": "P6_3mc", "property": "phonon spectrum", "method": {"name": "harmonic phonons by finite displacements in r²SCAN+rVV10", "program": "The DFT code for the forces and phonopy 4.13 for the interpolation, with our own scripts for the force constants and sums", "known_error": "In our tests of r²SCAN on insulators without moments, the highest optical frequency at Γ, without any longitudinal shift, was typically 1.3% from the measured one (91 crystals) and the entropy at 298 K 1.2% (62), with nine in ten within about 6 and 4%, but one soft polar mode was 30% too low."}, "notes": ["The force constants are from frozen waves at 4 distinct wavevectors, on a superlattice that is at least 7 Å across.", "The LO–TO splitting is from Born charges and ε∞ found by perturbation theory with r²SCAN.", "The sums over the modes are given whether or not the crystal survives to each temperature, and leave out anharmonicity and thermal expansion.", "An instability between the calculated wavevectors could be missed, as could a weak one to a uniform strain.", "The Debye temperature is that of a Debye spectrum with the same mean frequency, and can lie far from the usual one, which rests on the sound waves.", "The dispersion's lines are in the reciprocal axes of the conventional cell, and run from Γ up to the wave that doubles the primitive cell. A point with * is interpolated, which is least sure for the lowest branches, and can make a real mode imaginary. At ζ = 0 the longitudinal modes have their shift for that direction. On a superlattice under 10 Å across, a low mode with * can be off by half or more, as one was in our test of HfVGe.", "The values leave out spin–orbit coupling.", "The remaining notes are on the crystal's structure and ground state.", "With spin–orbit coupling a gap in r²SCAN+rVV10 is usually too narrow, so it needn't be nearer the real one than the gap without."], "caution": "Some of these results are doubtful; see the notes after them.", "structure": {"cell": {"a": 3.745, "c": 12.155}, "sites": [["Sn", "2b", "1/3", "2/3", 0], ["Se", "2a", 0, 0, 0.131], ["S", "2b", "1/3", "2/3", 0.3809]], "relaxed_in": "r²SCAN+rVV10", "starting_structure": "a calculated one from the Open Quantum Materials Database"}, "values": {"has_imaginary_modes": false, "highest_frequency_cm-1": 328, "optical_frequencies_at_gamma_cm-1": [25, 25, 41, 138, 138, 142, 142, 193, 193, 197, 197, 226, 226, 318, 328], "frequencies_at_zone_boundary_cm-1": {"A": [18, 18, 18, 18, 29, 29, 140, 140, 140, 140, 195, 195, 195, 195, 227, 227, 328, 328], "M": [68, 69, 82, 83, 135, 139, 144, 144, 177, 182, 210, 210, 211, 214, 268, 270, 286, 286], "L": [69, 69, 83, 83, 140, 140, 142, 142, 180, 180, 211, 211, 212, 212, 269, 269, 286, 286]}, "dispersion_cm-1": {"(ζ, 0, 0)": {"ζ = 0": [0, 0, 0, 25, 25, 41, 138, 138, 142, 151, 193, 197, 197, 226, 226, 266, 318, 328], "ζ = 1/8*": [19, 31, 39, 39, 61, 63, 138, 142, 159, 164, 195, 199, 220, 222, 226, 267, 311, 317], "ζ = 1/4*": [42, 46, 57, 61, 104, 109, 138, 142, 182, 187, 202, 204, 211, 214, 255, 269, 297, 298], "ζ = 3/8*": [60, 63, 76, 77, 130, 136, 137, 143, 185, 188, 208, 208, 209, 213, 265, 268, 288, 289], "ζ = 1/2": [68, 69, 82, 83, 135, 139, 144, 144, 177, 182, 210, 210, 211, 214, 268, 270, 286, 286]}, "(ζ, ζ, 0)": {"ζ = 0": [0, 0, 0, 25, 25, 41, 138, 138, 142, 151, 193, 197, 197, 226, 226, 266, 318, 328], "ζ = 1/6*": [44, 44, 75, 77, 109, 115, 147, 148, 181, 185, 197, 200, 220, 222, 257, 268, 291, 292], "ζ = 1/4*": [44, 48, 111, 112, 126, 133, 155, 155, 185, 187, 192, 193, 230, 233, 258, 260, 280, 282], "ζ = 1/3*": [37, 37, 123, 129, 140, 140, 159, 159, 178, 178, 191, 197, 243, 246, 246, 246, 278, 278], "ζ = 1/2": [68, 69, 82, 83, 135, 139, 144, 144, 177, 182, 210, 210, 211, 214, 268, 270, 286, 286]}, "(0, 0, ζ)": {"ζ = 0": [0, 0, 0, 25, 25, 41, 138, 138, 142, 142, 193, 193, 197, 197, 226, 228, 328, 328], "ζ = 1/8*": [5, 5, 8, 25, 25, 40, 138, 138, 142, 142, 193, 193, 196, 196, 226, 227, 328, 328], "ζ = 1/4*": [10, 10, 16, 23, 23, 38, 138, 138, 141, 141, 193, 193, 196, 196, 226, 227, 328, 328], "ζ = 3/8*": [14, 14, 21, 21, 23, 34, 139, 139, 141, 141, 194, 194, 195, 195, 226, 227, 328, 328], "ζ = 1/2": [18, 18, 18, 18, 29, 29, 140, 140, 140, 140, 195, 195, 195, 195, 227, 227, 328, 328]}}, "density_of_states": {"bin_width_cm-1": 20, "percent_of_modes": [0, 3, 9, 5, 4, 4, 9, 11, 3, 13, 11, 6, 3, 8, 8, 2, 0]}, "mean_frequency_cm-1": 172, "mean_frequency_by_element_cm-1": {"Sn": 136, "Se": 147, "S": 232}, "debye_temperature_of_the_mean_frequency_K": 329, "widest_gap_cm-1": 8, "branch_groups": [{"branches": 16, "range_cm-1": [0, 270], "kinetic_energy_percent": {"Se": 37, "Sn": 35, "S": 27}}, {"branches": 2, "range_cm-1": [278, 328], "kinetic_energy_percent": {"S": 80, "Sn": 19}}], "zero_point_energy_meV_per_atom": 31.9, "vibrational_free_energy_meV_per_atom": {"50 K": 31, "100 K": 27, "200 K": 7, "298 K": -23, "600 K": -159, "1000 K": -398}, "vibrational_entropy_J_per_K_mol_atoms": {"50 K": 4.4, "100 K": 12.0, "200 K": 25.1, "298 K": 34.1, "600 K": 50.9, "1000 K": 63.5}, "isochoric_heat_capacity_J_per_K_mol_atoms": {"50 K": 7.1, "100 K": 15.3, "200 K": 21.6, "298 K": 23.3, "600 K": 24.5, "1000 K": 24.8}, "isochoric_specific_heat_at_298_K_J_per_g_K": 0.305, "mean_on_site_force_constant_N_per_m": {"Sn": 170, "Se": 114, "S": 109}, "rms_displacement_along_one_axis_at_298_K_Å": {"Sn": 0.11, "Se": 0.109, "S": 0.108}, "rms_displacement_along_one_axis_at_0_K_Å": {"Sn": 0.04, "Se": 0.044, "S": 0.053}, "rms_displacement_by_axis_at_298_K_Å": {"Sn": {"c": 0.146, "perpendicular to c": 0.086}, "Se": {"c": 0.115, "perpendicular to c": 0.106}, "S": {"c": 0.116, "perpendicular to c": 0.104}}}, "ground_state": {"method": "r²SCAN+rVV10", "program": "dft", "energy_above_hull_meV_per_atom": 13, "magnetic_order": "none"}, "notes_on_the_results": {"notes": ["The optical frequencies at Γ are without the shift of the longitudinal modes, which takes none above the highest.", "The zone's boundary is listed only where a wave doubles the cell. The softest mode there has 53% of its kinetic energy on Sn, 34% on Se and 13% on S, and moves the atoms mostly perpendicular to c.", "The displacements are rough, since they rest on long waves that slide layers, chains or molecules past one another.", "The remaining notes are on the crystal's structure and ground state.", "The crystal's relaxation began in space group Cmc2_1 with 6 atoms in the primitive cell, and ended within 0.03 Å of the higher symmetry of space group P6_3mc.", "Another structure of this formula, one from OQMD in space group Pmn2_1, lies 8 meV per atom below the crystal.", "At its size, the gap in r²SCAN+rVV10 is typically 20 to 40% too narrow, by our tests, and can be under half the real one."]}, "run_times": {"this_property": ["r²SCAN+rVV10 single point (6 atoms, 400 k-points): 9 s on 4 vCPUs (AMD EPYC).", "r²SCAN+rVV10 single point, 21 runs: from 8 s (6 atoms, 400 k-points) to 35 s (12 atoms, 200 k-points) on 16 vCPUs, summing to 5.9 min.", "r²SCAN DFPT permittivity and Born charges with their ground state (6 atoms, 243 k-points, further k-points of its own for the field's response): 33 s on 16 vCPUs (Intel Xeon).", "phonopy, phonon spectrum and thermal properties from given force constants (6 atoms): 2 s on 4 vCPUs (AMD EPYC).", "phonopy, phonon density of states from given force constants (6 atoms): 1 s on 4 vCPUs (AMD EPYC).", "phonopy, phonon dispersion from given force constants (6 atoms): 2 s on 4 vCPUs (AMD EPYC).", "Together these used 1.7 vCPU-hours."]}}